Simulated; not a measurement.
{"series": "Core levels after adsorption of N2O on bare oxides", "what_changes": "the oxide", "about": "These values are gathered from the members' own records, and the series may have further members that aren't given here. A pair of members is compared in the methods that have both. The methods disagree on it if two put it in opposite orders, each by more than any stated margin, and it's otherwise too close to tell if one is within that margin. Signs are counted likewise. A percentage is null where the mean size is within the margin. Agreement between methods doesn't show that they're right.", "quantities": [{"quantity": "O 1s binding energy from the clean face's vacuum level, in eV", "methods_and_checks": ["Plane-wave PAW DFT in VASP 6.6.1, as the difference of total energies with and without a core hole, corrected on a surface for the hole's periodic images. Each functional takes the same structure, which r²SCAN+rVV10 in our DFT code relaxed, mostly from a learned potential's proposal. Each element's binding energies are tied to one measured line, so the functionals' agreement on their size shows little, and it's their changes between members that test them. The runs have a frozen core, and on our test molecules r²SCAN's 2p shifts of Al, Si, P and S were on average 6 to 7% larger than all-electron PySCF's, by up to 0.6 eV, and some metals' were off by as large a share or more. A small shift whose initial- and final-state parts nearly cancel can be off by a larger one. A member with unlike atoms of an element gives the sort that its note names. Unless the quantity names an element, that atom can be of another element from one member to the next, as the one that binds comes first. Outside metals each face has its own zero, its vacuum level, so a change of binding energy between faces includes that of their potentials, and spectra wouldn't show it as it stands. Members can differ in their site and coverage, and their own records have the known errors."], "members": [{"member": "bare α-Al₂O₃(0001)", "note": "1s of O in N2O, bonded to N, and to Al of the surface; its own record has a doubt. Its energy was slow to settle, probably as electrons drifted into a level that the hole pulls down, so every functional's value may include some or all of that transfer. Its values, but for PBEsol's, are from a second start, which stops sooner, with less transfer of electrons, and where a transfer is real the first may be the better.", "HSE06": 541.78, "PBEsol": 541.62}, {"member": "bare anatase TiO₂(101)", "note": "1s of O in N2O, bonded to N; its own record has a doubt. Its energy was slow to settle, probably as electrons drifted into a level that the hole pulls down, so every functional's value may include some or all of that transfer.", "HSE06": 540.8, "PBEsol": 540.68}, {"member": "bare monoclinic ZrO₂(-111)", "note": "1s of O in N2O, bonded to N, and to Zr of the surface; its own record has a doubt; its sort is unchecked against measurements. Its energy was slow to settle, probably as electrons drifted into a level that the hole pulls down, so every functional's value may include some or all of that transfer.", "HSE06": 540.96, "PBEsol": 540.89}, {"member": "bare monoclinic HfO₂(-111)", "note": "1s of O in N2O, bonded to N, and to Hf of the surface; its own record has a doubt; its sort is unchecked against measurements. Its energy was slow to settle, probably as electrons drifted into a level that the hole pulls down, so every functional's value may include some or all of that transfer.", "HSE06": 541.11, "PBEsol": 541.05}]}, {"quantity": "shift from free N2O's O bonded to N, in eV", "methods_and_checks": ["Plane-wave PAW DFT in VASP 6.6.1, as the difference of total energies with and without a core hole, corrected on a surface for the hole's periodic images. Each functional takes the same structure, which r²SCAN+rVV10 in our DFT code relaxed, mostly from a learned potential's proposal. Each element's binding energies are tied to one measured line, so the functionals' agreement on their size shows little, and it's their changes between members that test them. The runs have a frozen core, and on our test molecules r²SCAN's 2p shifts of Al, Si, P and S were on average 6 to 7% larger than all-electron PySCF's, by up to 0.6 eV, and some metals' were off by as large a share or more. A small shift whose initial- and final-state parts nearly cancel can be off by a larger one. A member with unlike atoms of an element gives the sort that its note names. Unless the quantity names an element, that atom can be of another element from one member to the next, as the one that binds comes first. Outside metals each face has its own zero, its vacuum level, so a change of binding energy between faces includes that of their potentials, and spectra wouldn't show it as it stands. Members can differ in their site and coverage, and their own records have the known errors."], "members": [{"member": "bare α-Al₂O₃(0001)", "note": "1s of O in N2O, bonded to N, and to Al of the surface; counted from free N2O's O bonded to N; its own record has a doubt. Its energy was slow to settle, probably as electrons drifted into a level that the hole pulls down, so every functional's value may include some or all of that transfer. Its values, but for PBEsol's, are from a second start, which stops sooner, with less transfer of electrons, and where a transfer is real the first may be the better.", "HSE06": 0.1, "PBEsol": -0.2}, {"member": "bare anatase TiO₂(101)", "note": "1s of O in N2O, bonded to N; counted from free N2O's O bonded to N; its own record has a doubt. Its energy was slow to settle, probably as electrons drifted into a level that the hole pulls down, so every functional's value may include some or all of that transfer.", "HSE06": -0.88, "PBEsol": -1.14}, {"member": "bare monoclinic ZrO₂(-111)", "note": "1s of O in N2O, bonded to N, and to Zr of the surface; counted from free N2O's O bonded to N; its own record has a doubt; its sort is unchecked against measurements. Its energy was slow to settle, probably as electrons drifted into a level that the hole pulls down, so every functional's value may include some or all of that transfer.", "HSE06": -0.73, "PBEsol": -0.93}, {"member": "bare monoclinic HfO₂(-111)", "note": "1s of O in N2O, bonded to N, and to Hf of the surface; counted from free N2O's O bonded to N; its own record has a doubt; its sort is unchecked against measurements. Its energy was slow to settle, probably as electrons drifted into a level that the hole pulls down, so every functional's value may include some or all of that transfer.", "HSE06": -0.57, "PBEsol": -0.77}]}, {"quantity": "shift from the substrate's own line, of a surface atom that the species has changed, in eV", "methods_and_checks": ["Plane-wave PAW DFT in VASP 6.6.1, as the difference of total energies with and without a core hole, corrected on a surface for the hole's periodic images. Each functional takes the same structure, which r²SCAN+rVV10 in our DFT code relaxed, mostly from a learned potential's proposal. Each element's binding energies are tied to one measured line, so the functionals' agreement on their size shows little, and it's their changes between members that test them. The runs have a frozen core, and on our test molecules r²SCAN's 2p shifts of Al, Si, P and S were on average 6 to 7% larger than all-electron PySCF's, by up to 0.6 eV, and some metals' were off by as large a share or more. A small shift whose initial- and final-state parts nearly cancel can be off by a larger one. A member with unlike atoms of an element gives the sort that its note names. Unless the quantity names an element, that atom can be of another element from one member to the next, as the one that binds comes first. Outside metals each face has its own zero, its vacuum level, so a change of binding energy between faces includes that of their potentials, and spectra wouldn't show it as it stands. Members can differ in their site and coverage, and their own records have the known errors."], "members": [{"member": "bare α-Al₂O₃(0001)", "note": "2p3/2 of surface Al bonded to 3 O, and to O of the species", "r²SCAN": 0.26, "HSE06": 0.31, "PBEsol": 0.36}, {"member": "bare anatase TiO₂(101)", "note": "2p3/2 of surface Ti bonded to 5 O, and to N of the species", "HSE06": -0.07, "PBEsol": -0.01}, {"member": "bare monoclinic ZrO₂(-111)", "note": "3d5/2 of surface Zr bonded to 6 O, and to O of the species; its sort is unchecked against measurements", "r²SCAN": 0.22, "HSE06": 0.24, "PBEsol": 0.21}, {"member": "bare monoclinic HfO₂(-111)", "note": "4f7/2 of surface Hf bonded to 6 O, and to O of the species; its sort is unchecked against measurements", "r²SCAN": 0.31, "HSE06": 0.33, "PBEsol": 0.3}]}, {"quantity": "N 1s binding energy from the clean face's vacuum level, in eV", "methods_and_checks": ["Plane-wave PAW DFT in VASP 6.6.1, as the difference of total energies with and without a core hole, corrected on a surface for the hole's periodic images. Each functional takes the same structure, which r²SCAN+rVV10 in our DFT code relaxed, mostly from a learned potential's proposal. Each element's binding energies are tied to one measured line, so the functionals' agreement on their size shows little, and it's their changes between members that test them. The runs have a frozen core, and on our test molecules r²SCAN's 2p shifts of Al, Si, P and S were on average 6 to 7% larger than all-electron PySCF's, by up to 0.6 eV, and some metals' were off by as large a share or more. A small shift whose initial- and final-state parts nearly cancel can be off by a larger one. A member with unlike atoms of an element gives the sort that its note names. Unless the quantity names an element, that atom can be of another element from one member to the next, as the one that binds comes first. Outside metals each face has its own zero, its vacuum level, so a change of binding energy between faces includes that of their potentials, and spectra wouldn't show it as it stands. Members can differ in their site and coverage, and their own records have the known errors."], "members": [{"member": "bare anatase TiO₂(101)", "note": "1s of N in N2O, bonded to N, and to Ti of the surface; its own record has a doubt. Its energy was slow to settle, probably as electrons drifted into a level that the hole pulls down, so every functional's value may include some or all of that transfer.", "HSE06": 407.73, "PBEsol": 407.26}, {"member": "bare monoclinic ZrO₂(-111)", "note": "1s of N in N2O, bonded to N and O; its own record has a doubt; its sort is unchecked against measurements. Its energy was slow to settle, probably as electrons drifted into a level that the hole pulls down, so every functional's value may include some or all of that transfer. Its values, but for PBEsol's, are from a second start, which stops sooner, with less transfer of electrons, and where a transfer is real the first may be the better.", "HSE06": 411.63, "PBEsol": 410.66}, {"member": "bare monoclinic HfO₂(-111)", "note": "1s of N in N2O, bonded to N and O; its own record has a doubt; its sort is unchecked against measurements. Its energy was slow to settle, probably as electrons drifted into a level that the hole pulls down, so every functional's value may include some or all of that transfer. Its values, but for PBEsol's, are from a second start, which stops sooner, with less transfer of electrons, and where a transfer is real the first may be the better.", "HSE06": 411.64, "PBEsol": 410.7}]}, {"quantity": "shift from free N2O's N bonded to N, in eV", "methods_and_checks": ["Plane-wave PAW DFT in VASP 6.6.1, as the difference of total energies with and without a core hole, corrected on a surface for the hole's periodic images. Each functional takes the same structure, which r²SCAN+rVV10 in our DFT code relaxed, mostly from a learned potential's proposal. Each element's binding energies are tied to one measured line, so the functionals' agreement on their size shows little, and it's their changes between members that test them. The runs have a frozen core, and on our test molecules r²SCAN's 2p shifts of Al, Si, P and S were on average 6 to 7% larger than all-electron PySCF's, by up to 0.6 eV, and some metals' were off by as large a share or more. A small shift whose initial- and final-state parts nearly cancel can be off by a larger one. A member with unlike atoms of an element gives the sort that its note names. Unless the quantity names an element, that atom can be of another element from one member to the next, as the one that binds comes first. Outside metals each face has its own zero, its vacuum level, so a change of binding energy between faces includes that of their potentials, and spectra wouldn't show it as it stands. Members can differ in their site and coverage, and their own records have the known errors."], "members": [{"member": "bare anatase TiO₂(101)", "note": "1s of N in N2O, bonded to N, and to Ti of the surface; counted from free N2O's N bonded to N; its own record has a doubt. Its energy was slow to settle, probably as electrons drifted into a level that the hole pulls down, so every functional's value may include some or all of that transfer.", "HSE06": -0.99, "PBEsol": -1.21}, {"member": "bare monoclinic ZrO₂(-111)", "note": "1s of N in N2O, bonded to N; counted from free N2O's N bonded to N; its own record has a doubt; its sort is unchecked against measurements. Its energy was slow to settle, probably as electrons drifted into a level that the hole pulls down, so every functional's value may include some or all of that transfer.", "HSE06": -0.95, "PBEsol": -1.27}, {"member": "bare monoclinic HfO₂(-111)", "note": "1s of N in N2O, bonded to N; counted from free N2O's N bonded to N; its own record has a doubt; its sort is unchecked against measurements. Its energy was slow to settle, probably as electrons drifted into a level that the hole pulls down, so every functional's value may include some or all of that transfer.", "HSE06": -0.81, "PBEsol": -1.14}]}, {"quantity": "shift from free N2O's N bonded to N and O, in eV", "methods_and_checks": ["Plane-wave PAW DFT in VASP 6.6.1, as the difference of total energies with and without a core hole, corrected on a surface for the hole's periodic images. Each functional takes the same structure, which r²SCAN+rVV10 in our DFT code relaxed, mostly from a learned potential's proposal. Each element's binding energies are tied to one measured line, so the functionals' agreement on their size shows little, and it's their changes between members that test them. The runs have a frozen core, and on our test molecules r²SCAN's 2p shifts of Al, Si, P and S were on average 6 to 7% larger than all-electron PySCF's, by up to 0.6 eV, and some metals' were off by as large a share or more. A small shift whose initial- and final-state parts nearly cancel can be off by a larger one. A member with unlike atoms of an element gives the sort that its note names. Unless the quantity names an element, that atom can be of another element from one member to the next, as the one that binds comes first. Outside metals each face has its own zero, its vacuum level, so a change of binding energy between faces includes that of their potentials, and spectra wouldn't show it as it stands. Members can differ in their site and coverage, and their own records have the known errors."], "members": [{"member": "bare anatase TiO₂(101)", "note": "1s of N in N2O, bonded to N and O; counted from free N2O's N bonded to N and O; its own record has a doubt. Its energy was slow to settle, probably as electrons drifted into a level that the hole pulls down, so every functional's value may include some or all of that transfer.", "r²SCAN": -1.3, "HSE06": -1.08, "PBEsol": -1.42}, {"member": "bare monoclinic ZrO₂(-111)", "note": "1s of N in N2O, bonded to N and O; counted from free N2O's N bonded to N and O; its own record has a doubt; its sort is unchecked against measurements. Its energy was slow to settle, probably as electrons drifted into a level that the hole pulls down, so every functional's value may include some or all of that transfer. Its values, but for PBEsol's, are from a second start, which stops sooner, with less transfer of electrons, and where a transfer is real the first may be the better.", "HSE06": -1.23, "PBEsol": -1.73}, {"member": "bare monoclinic HfO₂(-111)", "note": "1s of N in N2O, bonded to N and O; counted from free N2O's N bonded to N and O; its own record has a doubt; its sort is unchecked against measurements. Its energy was slow to settle, probably as electrons drifted into a level that the hole pulls down, so every functional's value may include some or all of that transfer. Its values, but for PBEsol's, are from a second start, which stops sooner, with less transfer of electrons, and where a transfer is real the first may be the better.", "PBEsol": -1.69}]}]}